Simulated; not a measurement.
{"formula": "C24H38Br2NiO2P2", "space_group": "P-1", "property": "band gap under pressure", "method": {"name": "r²SCAN+rVV10, from cells of slightly less and more volume with the shape and atoms relaxed, at 0 K", "program": "dft", "known_error": "In our tests of r²SCAN on nine mostly stiff crystals without moments, the gap's dE/d ln V was on average 1.0 eV from the measured one and its dE/dP 7 meV per GPa, though a soft crystal's error per GPa can be many times that."}, "notes": ["Its molecules, chains or layers are only weakly bound to one another, so the modulus, and any slope per GPa, is rough."], "caution": "Some of these results are doubtful; see the notes after them.", "values": {"gap_slope_with_pressure_meV_per_GPa": 59.0, "gap_slope_with_log_volume_eV": -0.67, "least_direct_gap_slope_with_log_volume_eV": -0.67, "hydrostatic_bulk_modulus_GPa": 11.4}, "structure": {"cell": {"a": 8.089, "b": 8.588, "c": 10.797, "alpha": 108.75, "beta": 94.29, "gamma": 114.22}, "sites": [["Ni", "1a", 0, 0, 0], ["H", "2i", -0.0081, 0.852, 0.3406], ["H", "2i", 0.0941, 0.4135, 0.8826], ["H", "2i", 0.1099, 0.7222, 0.0785], ["H", "2i", 0.1263, 0.6538, 0.215], ["H", "2i", 0.1171, 0.7407, 0.4567], ["H", "2i", 0.1952, 0.7659, 0.8602], ["H", "2i", 0.2627, 0.159, 0.3881], ["H", "2i", 0.2789, 0.5452, 0.3965], ["H", "2i", 0.2774, 0.2244, 0.6405], ["H", "2i", 0.3211, 0.0643, 0.2379], ["H", "2i", 0.336, 0.9864, 0.3695], ["H", "2i", 0.341, 0.3444, 0.8966], ["H", "2i", 0.3632, 0.5763, 0.8015], ["H", "2i", 0.3823, 0.0811, 0.6446], ["H", "2i", 0.4058, 0.4669, 0.5714], ["H", "2i", 0.386, 0.6908, 0.0517], ["H", "2i", 0.441, 0.1669, 1.0096], ["H", "2i", 0.4961, 0.0673, 0.8576], ["H", "2i", 0.5151, 0.3243, 0.7207], ["C", "2i", 0.0474, 0.6996, 0.1613], ["C", "2i", 0.0541, 0.8776, 0.2578], ["C", "2i", 0.1507, 0.7665, 0.6616], ["C", "2i", 0.1747, 0.7058, 0.5315], ["C", "2i", 0.2168, 0.7197, 0.7596], ["C", "2i", 0.255, 0.0316, 0.317], ["C", "2i", 0.2655, 0.5972, 0.4989], ["C", "2i", 0.3087, 0.6116, 0.7256], ["C", "2i", 0.3347, 0.2108, 0.8381], ["C", "2i", 0.3334, 0.5503, 0.5961], ["C", "2i", 0.3777, 0.2088, 0.7023], ["C", "2i", 0.479, 0.1859, 0.9188], ["P", "2i", 0.0909, 0.0444, 0.8204], ["O", "2i", 0.0523, 0.8671, 0.6834], ["Br", "2i", 0.1982, 0.3065, 0.1273]], "relaxed_in": "r²SCAN+rVV10", "starting_structure": "a measured one from the Crystallography Open Database"}, "ground_state": {"method": "r²SCAN+rVV10", "program": "dft", "energy_above_hull_meV_per_atom": 111, "band_gap_eV": 1.95, "magnetic_order": "none"}, "notes_on_the_results": {"notes": ["With 2% less and more volume (steps of 0.02 in ln V), and the shape and atoms relaxed, the pressure changes by +0.25 and −0.20 GPa, which is a bulk modulus of 11.4 GPa. Each 1% of volume changes a by 0.37%, b by 0.35% and c by 0.24%, and the angles too.", "The r²SCAN+rVV10 gap changes by +15 meV when squeezed and by −12 meV when stretched, so dE/d ln V is −0.67 eV and dE/dP is 59.0 meV per GPa.", "The gap stays direct, so the least direct gap has nearly the same slope.", "A slope of under 1 eV in the volume is within the method's error, so even its sign is unsure.", "The remaining notes are on the crystal's structure and ground state.", "Its volume ends 5% smaller than in the measured structure from which it began. The calculation leaves out thermal and zero-point expansion.", "In our tests on crystals of molecules, so narrow a gap in r²SCAN+rVV10 was typically 40 to 50% narrower than HSE06's."]}, "run_times": {"this_property": ["r²SCAN+rVV10 relaxation in a fixed cell, 11 runs (69 atoms, 72 k-points): from 51 s (2 steps) to 2.8 min (9 steps) on 16 vCPUs, summing to 18 min.", "r²SCAN+rVV10 single point with band energies, 3 runs (69 atoms, 18 k-points, bands at 52 k-points): 25 to 42 s each on 16 vCPUs (Intel Xeon), summing to 1.7 min.", "Together these used 5.3 vCPU-hours."]}}